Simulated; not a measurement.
{"formula": "SrB2S4", "space_group": "R-3", "property": "lattice thermal conductivity", "of": {"temperature_K": 300}, "method": {"name": "the phonons' Boltzmann equation with three-phonon, four-phonon and isotope scattering, and wave-like tunnelling between branches, on forces from r²SCAN", "program": "The DFT code, phono3py 4.13 and FourPhonon 1.3, with our own scripts for the force constants", "known_error": "In our tests near 300 K, some in PBEsol, crystals that were too anharmonic for this method or had imaginary modes came out at 0.3 to 4 times the measured value."}, "notes": ["An element's sites are numbered in the order in which the structure lists them.", "Wavevectors q are in the reciprocal axes of the conventional cell.", "The remaining notes are on the crystal's structure and ground state.", "A real form can lie above another if it is made at high pressure or temperature. DFT can also misrank two forms, as r²SCAN puts rutile above anatase, and hcp Co above bcc.", "The gap in r²SCAN is typically 20 to 30% too narrow, by our tests."], "caution": "Some of these results are doubtful; see the notes after them.", "structure": {"cell": {"a": 8.687, "c": 21.778}, "sites": [["Sr", "3a", 0, 0, 0], ["Sr", "6c", 0, 0, 0.1937], ["B", "18f", 0.0333, 0.2159, 0.5816], ["S", "18f", 0.0353, 0.2305, 0.4146], ["S", "18f", 0.0437, 0.28, 0.9072]], "relaxed_in": "r²SCAN", "starting_structure": "a measured one from the Crystallography Open Database"}, "values": {"conductivity_W_per_m_K": null}, "ground_state": {"method": "r²SCAN", "program": "dft", "energy_above_hull_meV_per_atom": 13, "magnetic_order": "none"}, "notes_on_the_results": {"notes": ["The conductivity isn't settled, since the calculation gives its phonons a mean width of 8.7% of their frequencies, which is too wide for the method, whose limit is 8%. That width may be the method's error, since the crystal has stiff bonds, with phonons up to 961 cm⁻¹, and where such bonds swing, as in a molecular ion, this method can overstate four-phonon scattering. Without four-phonon scattering, whose calculated rates are unsure once they are so high, the mean width would be 3.6%. The fitted force constants give no imaginary phonon.", "The solution itself came to 0.56 W/(m K), as a mean over directions. That and the figures below may be far off, and count as no values. In our tests, crystals that were too anharmonic mostly came out at 0.4 to 0.9 times their measured conductivities, but CuI at 4 times. The force constants were fitted to the forces in 68 randomly displaced supercells, with Born charges found by perturbation theory with r²SCAN.", "By direction, the solution came to 0.62 W/(m K) in the plane of a and b, and 0.44 along c.", "The heat capacity is 1.41 MJ/(m³ K). In displacements as large as classical thermal motion's, the cubic forces are 16% of the harmonic ones. The strongest bonds set that figure, which says little of a loosely held atom. Over all the modes, most of which carry little heat, the phonons' widths are on average 8.7% of their frequencies, and would be 3.6% without four-phonon scattering. Four-phonon collisions make 33% of the scattering of those that carry the heat.", "Half of the heat is carried by phonons below 37 cm⁻¹, and nine tenths below 117, in a spectrum that reaches 961 and whose widest gap runs from 487 to 826. Half is carried by free paths of over 3.8 nm, in modes that hold 1.2% of the heat capacity. Half is carried by phonons that are faster than 1.9 km/s, and half by those that live longer than 1.7 ps. These medians follow whichever modes still carry the heat, so more scattering can raise them.", "By frequency, in steps of 20 cm⁻¹ from zero, the shares of the heat are 21, 31, 20, 3, 10, 4, 2, 1, 2 and 0%, with 5% above 200. By branch, counted from the lowest at each wavevector, the first 6 carry 23, 21, 21, 4, 3 and 1%, and the other 57 together 27%.", "These are the 8 modes with the largest shares of the heat on this mesh of 225 wavevectors, each with its number of equivalent wavevectors, its frequency, speed and lifetime, and their joint share: branch 3 at q = (0, 0, 1/3), ×2, 17 cm⁻¹, 3.3 km/s, 28 ps, 8.1%; branch 3 at q = (1/5, 0, 0), ×6, 45 cm⁻¹, 3.5 km/s, 2.7 ps, 5.1%; branch 2 at q = (1/5, 0, 0), ×6, 24 cm⁻¹, 2.2 km/s, 6.4 ps, 5.0%; branch 2 at q = (0, 1/5, 1/3), ×6, 24 cm⁻¹, 2.3 km/s, 5.8 ps, 3.8%; branch 1 at q = (0, 1/5, 1/3), ×6, 19 cm⁻¹, 2.5 km/s, 4.7 ps, 3.7%; branch 1 at q = (1/5, 0, 1/3), ×6, 17 cm⁻¹, 2.3 km/s, 4.4 ps, 2.9%; branch 2 at q = (1/5, 0, 1/3), ×6, 26 cm⁻¹, 2.1 km/s, 4.0 ps, 2.3%; branch 2 at q = (0, 1/5, 2/3), ×6, 31 cm⁻¹, 2.4 km/s, 4.4 ps, 2.3%. The modes nearest Γ also stand for the longer waves that the mesh misses, so their shares, and those of the lowest frequencies, depend on the mesh. The four-phonon rates are sampled at random, so the lifetime and share of a mode that is scattered mostly that way can be far off.", "It would be 41% higher without four-phonon scattering, 1% higher with one isotope of each element, and the same by relaxation times, which treat every collision as resisting the flow. Tunnelling between modes gives 44% of it, or 0.25 W/(m K), which is left out of the shares of the heat above. Our own correction for the longest sound waves, which phono3py's mesh samples poorly, gives 7% of the conductivity. In grains of 100 nm, whose walls scatter every phonon, it is 0.53 W/(m K), or 95% as much. Of the heat in those grains, tunnelling aside, half is carried below 42 cm⁻¹ and nine tenths below 129, and the lowest three branches carry 62%. With the bulk crystal's tunnelling, the conductivity within such a grain is 0.60 W/(m K) along a, 0.60 along b and 0.38 along c. Tunnelling isn't calculated again for the mean values without four-phonon scattering, with one isotope of each element and in grains, but is held at 0.25 W/(m K).", "By the fitted force constants, the lowest optical mode at Γ is 61 cm⁻¹, with 73% of its kinetic energy on Sr (46% on Sr1 and 27% on Sr2) and 25% on S (20% on S2); and the lowest mode of the waves that double the cell, at q = (1/2, 0, 1/2), is 13 cm⁻¹, with 50% of its kinetic energy on S (27% on S2 and 23% on S1) and 46% on Sr (31% on Sr2 and 16% on Sr1). Under 40 cm⁻¹ the fit can be off by tens of cm⁻¹, and can hide a weak instability.", "At 300 K its phonons are strongly damped. Heat then also shifts their frequencies, which is left out, and can change the value by a third or more. The widths and the four-phonon share may be too high, and the conductivity too low, since the crystal has stiff bonds, with phonons up to 961 cm⁻¹, and where such bonds swing, as in a molecular ion, this method can overstate four-phonon scattering.", "In its harmonic spectrum, by frozen waves, a mode at Γ or on the zone's boundary is too soft, beside the calculation's noise, to be sure of its frequency or that it's real.", "The remaining notes are on the crystal's structure and ground state.", "The crystal lies 13 meV per atom above another structure of this formula, a measured one (COD 4027828) in space group P2_1/c."]}, "run_times": {"this_property": ["Drawing of randomly displaced supercells: 3 s on 4 vCPUs (AMD EPYC).", "r²SCAN single point, 72 runs: from 8 s (63 atoms, 4 k-points) to 66 s (63 atoms, 18 k-points) on 16 vCPUs, summing to 24 min.", "r²SCAN DFPT permittivity and Born charges with their ground state (21 atoms, 3×3×3 k-mesh, further k-points of its own for the field's response): 15 s on 16 vCPUs (AMD EPYC).", "phono3py and FourPhonon, phonon Boltzmann transport with three-phonon scattering and randomly sampled four-phonon processes, after a fit of force constants to given forces (21 atoms, 225 three-phonon q-points): 5.0 min on 16 vCPUs (Intel Xeon).", "Together these used 7.8 vCPU-hours."]}}